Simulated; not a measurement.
{"step": "cyclo[C(CHC)CH(O)CHCHCH]* → cyclo[C(CHC)CH(O)CHCCH]* + H*", "face": "Rh(100)", "about": "Part of a network of reactions for the thermal atomic layer deposition of Rh on itself. The slab was cut from the crystal at rev-vdW-DF2's lattice (a = 3.811 Å), and is 7.6 Å thick, with its lowest 60% of atoms held. In rev-vdW-DF2 its surface energy is 14% above that of the lowest face that was tried, (111). In rev-vdW-DF2's tests of this slab with Cl, CO and an adatom, a finer k-mesh than the energies' moved an energy of adsorption by up to 0.01 eV (0.6%), a wider cell (where the site was the same) by 0.007 eV (0.4%), and more held layers by 0.02 eV (1.1%), where the percentages are of those energies' mean size.", "method": "Plane-wave PAW DFT in our DFT code. rev-vdW-DF2 made the structures and vibrations, from starts that learned potentials proposed, and r²SCAN+rVV10, optB88-vdW and RPBE are single points on those structures. optB88-vdW is close kin to rev-vdW-DF2, so their agreement shows little, and RPBE has no dispersion, so it binds large fragments too weakly. A star marks what is adsorbed. Each fragment is alone in its cell on a clean face, where a film that grows is crowded and rough. Energies are electronic, with no zero-point energy unless they say so. The slab is Rh80, with its lowest 48 atoms held, in a cell of 1.16 nm² by 25 Å, with a dipole correction. Its k-mesh is 2×2 shifted for structures and 3×3 for energies, which are extrapolated from a Gaussian smearing of 0.2 eV. Each energy had a search for lower electronic states. rev-vdW-DF2's also tested for a magnet, and the other methods have spin only where it found one. Wavenumbers are with the slab held still, so by the reduced mass the stretch of a bond to one of its atoms is too low, by up to about half where that atom is much the lighter. Reactants and products are each at their lowest found, and apart, from runs that aren't among those timed here. Atoms count as bonded within 1.22 times the sum of their covalent radii plus 0.1 Å, and hollows of different stacking aren't told apart.", "search": "The learned potential PET-MAD began 18 scans and 40 guesses with the bonds half made, and refined the lowest, which it also tried at 24 other places. Another learned potential climbed from 32 copies of the lowest tops. DFT tried 2 of the lowest paths, and a lower one may exist. Moves between sites and conformers are taken to be faster than the step. One calculator jumped between all these structures, which is the likely cause of any warning on its trajectory's energy.", "known_errors": ["Against 15 barriers of small molecules on Ru, Rh, Ir and NiAl, derived from measurements (three are those of functionals that match molecular beams, one of them RPBE), the mean absolute error was 0.41 eV (46% of the mean size) in rev-vdW-DF2, 0.50 (55%) in r²SCAN+rVV10, 0.35 (39%) in optB88-vdW and 0.16 (18%) in RPBE. On average rev-vdW-DF2 put the 7 from the gas 0.56 eV (77%) too low, the 5 splittings on the surface 0.29 eV (31%) too low and the 3 recombinations 0.28 eV (22%) too high. In rev-vdW-DF2, 29 differences between them of over 0.2 eV (0.87 on average) were 58% off, and 86% had the right sign. So rev-vdW-DF2 missed our pass mark (0.2 eV and 25%, with differences under 50% off and 85% right in sign). RPBE met it. Trends between faces are barely tested. No measured case had a halogen, a precursor or a large ligand, or was on Mo or a silicide.", "A random 162 steps were searched again on PET-MAD alone, about three times as hard and from another seed. In rev-vdW-DF2 its top was over 0.1 eV lower (about 14% of a typical barrier) in 24, and that much higher in 11. Only 10 of the lower ones were converged saddles that lead to the products, and those were at most 0.5 eV lower.", "As a test of the program alone, VASP made r²SCAN+rVV10 single points on the same structures for 1099 steps of smaller fragments without spin. Its barriers differed from our DFT code's by a mean 0.004 eV (0.6% of their mean size), and by at most 0.03."], "outcome": "The top is a saddle that was converged on DFT's forces, with a negative curvature along its mode. DFT relaxations from its two sides gave the structures before and after it. Those could stop at 0.05 eV/Å, so either may be a shelf and no true minimum.", "top_above_the_reactants_eV": {"rev-vdW-DF2": 0.97, "r²SCAN+rVV10": 0.99, "optB88-vdW": 1.07, "RPBE": 1.12, "range": "0.15 eV, 14% of their mean size (0.10 eV without RPBE)"}, "reaction_energy_eV": {"rev-vdW-DF2": 0.51, "r²SCAN+rVV10": 0.48, "optB88-vdW": 0.61, "RPBE": 0.68, "range": "0.20 eV, 35% of their mean size (0.13 eV without RPBE)", "signs": "agree"}, "rates": {"about": "By transition-state theory, at kT/h over the highest in free energy of the top and the two sides, with no tunnelling, diffusion or count of equivalent paths. Where two fragments meet, a constant is per site, and is to be multiplied by both coverages. The adsorbate's atoms vibrate harmonically on a rigid slab, with imaginary modes and those under 50 cm⁻¹ raised to that, which understates the entropy of what is loosely bound.", "°C": [200, 300, 400], "forward": {"rev-vdW-DF2_zero_point_change_to_the_top_eV": -0.23, "rev-vdW-DF2_prefactor_over_the_top_at_300_°C_per_s": "8.7e+12", "log10_rate_constant_per_s": {"rev-vdW-DF2": [4.9, 6.4, 7.5], "r²SCAN+rVV10": [4.7, 6.2, 7.3], "optB88-vdW": [3.8, 5.5, 6.7], "RPBE": [3.3, 5.1, 6.3], "range": [1.6, 1.3, 1.2], "range_without_RPBE": [1.1, 0.9, 0.8]}}, "backward": {"rev-vdW-DF2_zero_point_change_to_the_top_eV": -0.02, "rev-vdW-DF2_prefactor_over_the_top_at_300_°C_per_s": "8.9e+12", "log10_rate_constant_per_s": {"rev-vdW-DF2": [8.2, 9.1, 9.7], "r²SCAN+rVV10": [7.6, 8.6, 9.3], "optB88-vdW": [8.1, 9.0, 9.6], "RPBE": [8.4, 9.2, 9.8], "range": [0.8, 0.6, 0.5], "range_without_RPBE": [0.6, 0.5, 0.4]}}}, "in_rev-vdW-DF2": {"apart": {"cyclo[C(CHC)CH(O)CHCHCH]*": "C to 4 Rh; C to 1 Rh (×5); O to 2 Rh", "cyclo[C(CHC)CH(O)CHCCH]*": "C to 3 Rh; C to 1 Rh (×3); C to 2 Rh (×2); O to 2 Rh", "H*": "H to 2 Rh"}, "along_the_path": {"before": {"eV_against_the_top_on_the_structures_mesh": -0.97, "parting_C7–H8_Å": 1.09, "bonded": "C to 4 Rh; C to 1 Rh (×5); O to 2 Rh"}, "top": {"eV_against_the_top_on_the_structures_mesh": 0.0, "parting_C7–H8_Å": 1.7, "bonded": "C to 3 Rh; C to 1 Rh (×3); C to 2 Rh (×2); H to 1 Rh; O to 2 Rh"}, "after": {"eV_against_the_top_on_the_structures_mesh": -0.53, "parting_C7–H8_Å": 2.91, "bonded": "C to 3 Rh; C to 1 Rh (×3); C to 2 Rh (×2); H to 2 Rh; O to 2 Rh"}}, "at_the_top": {"bonds_to_the_slab_Å": {"C1–Rh(s)": [1.94, 2.01, 2.23], "C2–Rh(s)": [2.35], "C4–Rh(s)": [2.06], "C5–Rh(s)": [2.23, 2.35], "C7–Rh(s)": [2.06, 2.19], "H8–Rh(s)": [1.62], "C9–Rh(s)": [2.08], "O13–Rh(s)": [2.12, 2.15]}, "own_bonds_Å": {"C1–C2": 1.42, "C2–C4": 1.49, "C4–C5": 1.45, "C5–C7": 1.48, "C7–C9": 1.45, "C4–C11": 1.54, "C9–C11": 1.55, "C11–O13": 1.44}, "bader_charge_e": -1.05, "bader_charges_e": {"C1": -0.33, "C2": -0.07, "C4": -0.08, "C5": -0.15, "C7": -0.16, "C9": -0.09, "C11": 0.49, "O13": -0.92}, "work_function_eV": {"clean": 5.37, "with_it": 4.67}, "d_band_centre_of_the_bonded_atoms_when_clean_eV": -1.69, "largest_move_of_a_slab_atom_Å": 0.3, "wavenumbers_cm-1": "810i 165 196 225 288 311 318 327 364 392 405 459 479 523 536 596 647 695 716 738 815 830 892 924 945 1077 1109 1124 1151 1177 1236 1254 1280 1293 1827 2812 2866 2997 3074", "structure_Å": "C1 0.00 0.00 1.16; C2 -1.11 0.23 2.01; H3 -1.45 -0.49 2.77; C4 -1.57 1.64 1.98; C5 -2.94 2.08 1.72; H6 -3.82 1.51 2.08; C7 -2.94 3.55 1.59; H8 -4.41 4.33 1.91; C9 -1.66 4.05 2.06; H10 -1.52 5.00 2.57; C11 -0.72 2.87 2.37; H12 -0.48 2.82 3.46; O13 0.56 2.93 1.70; Rh(s) 1.07 -1.22 0.10; Rh(s) 1.00 1.46 0.20; Rh(s) -1.66 -1.07 0.13; Rh(s) -1.71 1.58 -0.07; Rh(s) -4.45 1.51 0.01; Rh(s) -4.37 4.29 0.29; Rh(s) -1.64 4.29 -0.01; Rh(s) 1.00 4.24 0.09"}}, "run_times": ["a search for a fragment's poses with the learned potential PET-MAD (93 atoms): 634 s on 16 vCPUs (AMD EPYC).", "a search for a step's saddles with the learned potential PET-MAD (93 atoms): 649 s on 16 vCPUs (Intel Xeon).", "rev-vdW-DF2 search for a saddle and its ends in our DFT code, with the learned potential PET-MAD choosing the steps (93 atoms): 1,546 s on 16 vCPUs (AMD EPYC).", "rev-vdW-DF2 relaxation of a slab in our DFT code (80 atoms): 67 s on 16 vCPUs (Intel Xeon).", "rev-vdW-DF2 single point on a slab in our DFT code, with a search for lower electronic states, 3 runs (80 to 93 atoms): 36 to 509 s each on 16 vCPUs (AMD EPYC).", "r²SCAN+rVV10 single point on a slab in our DFT code, with a search for lower electronic states, 2 runs (80 to 93 atoms): 157 to 264 s each on 16 vCPUs (AMD EPYC, Intel Xeon).", "optB88-vdW single point on a slab in our DFT code, with a search for lower electronic states, 2 runs (80 to 93 atoms): 129 to 134 s each on 16 vCPUs (Intel Xeon).", "RPBE single point on a slab in our DFT code, with a search for lower electronic states, 2 runs (80 to 93 atoms): 47 to 153 s each on 16 vCPUs (AMD EPYC, Intel Xeon).", "searches for saddles and their ends with a learned potential, and not DFT (93 atoms): 17 s on one shared H100.", "rev-vdW-DF2 force constants of an adsorbate by finite differences in our DFT code, 3 runs (93 atoms): 466 to 990 s each on 16 vCPUs (AMD EPYC, Intel Xeon)."]}